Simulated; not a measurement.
{"formula": "AgNb3O8", "space_group": "Cm", "property": "relaxed structure and formation energy", "method": {"name": "r²SCAN", "program": "dft", "known_error": "On oxides and halides in our tests, it missed measured formation enthalpies by 0.07 eV per atom and volumes by 1% on average. Its competing phases and elements may have used any of our builds. Put on one zero, their energies agreed within 0.13 meV per atom in nine of ten, but about one magnetic run in fifty ended in another state."}, "notes": ["DFT took every step of the relaxation. No distortion of lower symmetry was looked for, except any that an order of spins or orbitals brings, so the crystal may be unstable against one.", "The hull is built from a list of measured and predicted phases of these elements, in the same method. Most of those were relaxed by a learned potential and then loosely by DFT, which in a few left the potential's cell as it was.", "In our tests the cohesive energies of 22 transition metals missed by 0.4 eV per atom on average, and a compound carries its elements' errors in proportion.", "A label such as Nb1 counts that element's sites, in the structure's order.", "The formation energy is relative to fcc Ag, bcc Nb and O₂ molecules.", "r²SCAN puts Cu's and Ag's filled d levels too high, so such a compound's gap is typically 0.8 to 1.5 eV too narrow, and can close."], "structure": {"cell": {"a": 13.087, "b": 3.829, "c": 7.298, "beta": 107.48}, "sites": [["Ag", "2a", 0, 0, 0], ["Nb", "2a", 0.0363, 0, 0.5403], ["Nb", "2a", 0.2632, 0, 0.9954], ["Nb", "2a", 0.3294, 0, 0.5475], ["O", "2a", 0.1199, 0, 0.8471], ["O", "2a", 0.1866, 0, 0.543], ["O", "2a", 0.2988, 0, 0.285], ["O", "2a", 0.3621, 0, 0.8514], ["O", "2a", 0.5031, 0, 0.5785], ["O", "2a", 0.7709, 0, 0.0261], ["O", "2a", 0.8757, 0, 0.5777], ["O", "2a", 0.9921, 0, 0.289]], "relaxed_in": "r²SCAN", "before_relaxation": {"source": "a calculated one from the Alexandria database", "space_group": "Cm", "cell": {"a": 13.27, "b": 3.874, "c": 7.437, "beta": 106.7}, "sites": [["Ag", "2a", 0, 0, 0], ["Nb", "2a", 0.0222, 0, 0.5232], ["Nb", "2a", 0.2471, 0, 0.98], ["Nb", "2a", 0.3148, 0, 0.5296], ["O", "2a", 0.1048, 0, 0.8253], ["O", "2a", 0.1716, 0, 0.524], ["O", "2a", 0.2867, 0, 0.2711], ["O", "2a", 0.3435, 0, 0.8353], ["O", "2a", 0.4887, 0, 0.5607], ["O", "2a", 0.7497, 0, 0.0165], ["O", "2a", 0.862, 0, 0.5624], ["O", "2a", 0.9791, 0, 0.2716]]}}, "values": {"formation_energy_eV_per_atom": -2.486, "energy_above_hull_meV_per_atom": 72, "cohesive_energy_eV_per_atom": 6.23, "band_gap_eV": 2.18, "gap_is_direct": false, "least_direct_gap_eV": 2.34, "density_g_per_cm3": 4.9, "volume_Å3_per_atom": 14.53, "magnetic_order": "none", "dimensions_of_bonding": 3, "is_polar": true, "nearest_neighbours_Å": {"Nb–O": 1.75, "Ag–O": 2.14}, "neighbours": {"Ag": "4 O (1 at 2.14, 1 at 2.18 and 2 at 2.63 Å, the nearest two 139° apart) [AgO₄, with angles of 93, 100, 107 and 139°; 2 more O at 3.02 to 3.06 Å]", "Nb1": "6 O (1 at 1.75 and 5 at 1.96 to 2.20 Å) [NbO₆ octahedron, uneven bonds, angles 74 to 105°]", "Nb2": "5 O at 1.86 to 2.02 Å [NbO₅ trigonal bipyramid]", "Nb3": "6 O at 1.84 to 2.22 Å [NbO₆ octahedron, uneven bonds, angles 74 to 106°]", "O1": "2 Nb at 1.86 and 2.18 Å and 1 Ag at 2.18 Å", "O2, O3 and O6": "2 Nb at 1.84 to 2.02 Å (167 to 180° apart)", "O4": "2 Nb at 1.90 and 2.13 Å (128° apart) and 2 Ag at 2.63 Å", "O5 and O7": "3 Nb at 2.00 to 2.22 Å", "O8": "1 Nb at 1.75 Å and 1 Ag at 2.14 Å (Nb–O–Ag 159°)"}, "shortest_distances_of_other_pairs_Å": {"Nb–Nb": 3.33, "Ag–Nb": 3.45, "Ag–Ag": 3.83}, "lowest_mixture_of_other_formulas": [{"formula": "Nb2O5", "space_group": "C2/c", "share_of_atoms": 0.583, "formation_energy_eV_per_atom": -2.889, "structure_is_from": "the Materials Project"}, {"formula": "AgNbO3", "space_group": "C2/m", "share_of_atoms": 0.417, "formation_energy_eV_per_atom": -2.095, "structure_is_by_analogy": true}], "energy_above_that_mixture_meV_per_atom": 72}, "measured": ["Measured on Nb3AgO8 (Ibam): volume 11.16 Å³/atom (diffraction)."], "notes_on_the_results": {"notes": ["Through its 4 O, Ag shares corners with 2 Ag (Ag–O–Ag 93°) and 7 Nb. Through its 6 O, Nb1 shares edges with 2 Nb, and corners with 2 Ag and 4 Nb (Nb–O–Nb 135 to 180°). Through its 5 O, Nb2 shares corners with 3 Ag and 5 Nb (Nb–O–Nb 128 to 179°). Through its 6 O, Nb3 shares edges with 2 Nb, and corners with 2 Ag and 5 Nb (Nb–O–Nb 128 to 180°).", "Another structure of this formula, one built by analogy with a form of AgTa₃O₈, in space group P2_1/c, lies 72 meV per atom below the crystal. That structure has a formation energy of −2.559 eV per atom and 12.6 Å³ per atom, and is listed with 48 atoms in its primitive cell. On its own mesh of k-points, that structure's gap is 2.2 eV in r²SCAN.", "The AgNbO₃ in the mixture lies 15 meV per atom below a measured form, which is in space group Pbcm (COD 1100916).", "Another structure of this formula, a measured one (COD 7209349) in space group Ibam, lies 63 meV per atom below the crystal.", "No moments survive from a start with parallel spins.", "The band gap is indirect, from a point near k = (0, 0.5, 0) to Γ. The least direct gap lies at the zone-boundary point k = (0.5, 0.5, 0). Here k is in the reciprocal axes of the conventional cell."]}, "run_times": {"relaxation_and_ground_state": ["The learned potential PET-MAD, first guess at the structure, which DFT may not use (12 atoms): 15 s on 4 vCPUs (Intel Xeon).", "r²SCAN single point, 4 runs (12 atoms): from 31 s (60 k-points, spin-polarised) to 38 s (225 k-points) on 4 vCPUs (Intel Xeon), summing to 2.3 min.", "r²SCAN relaxation, 3 runs (12 atoms): from 36 s (36 k-points, 9 steps) to 50 s (60 k-points, 11 steps) on 4 vCPUs (Intel Xeon), summing to 2.1 min.", "r²SCAN single point with band energies, 2 runs (12 atoms, 60 k-points): 19 s (bands at 20 k-points) and 40 s (bands at 87 k-points) on 4 vCPUs (Intel Xeon).", "Together these used 23 vCPU-minutes."]}}